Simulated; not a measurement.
{"formula": "CoAlCr4S8", "space_group": "F-43m", "property": "electronic permittivity and Born charges", "method": {"name": "HSE06 perturbation theory, with the ions held, on the structure from r²SCAN, in its magnetic order and averaged over that order's domains", "program": "dft", "known_error": "In our tests of HSE06 on 15 magnetic insulators, beside four in which it gave no value or didn't finish, the electronic permittivity was typically 6% from the measured one, and no crystal's mean error was much over 10%, except in two compounds of Eu, whose values were 20 and 51% too high."}, "notes": ["The indices and the reflectance, at normal incidence, hold well below the gap and above the vibrations, and the polarisability is by Clausius and Mossotti's relation.", "Tensors have x along a and y in the plane of a and b, and a Born tensor is that of the atom at its site's listed position, with a row for each direction of the field. An element's sites are numbered in the structure's order.", "The structure's stability wasn't tested in HSE06.", "The remaining notes are on the crystal's structure and ground state.", "r²SCAN's large moments can open a gap in a chalcogenide or pnictide of Fe, Co or Ni that is really a metal, as FeSe is, though a real gap may also be over twice as wide.", "r²SCAN can choose the wrong magnetic order, or give one to a crystal that really has none."], "caution": "Some of these results are doubtful; see the notes after them.", "structure": {"cell": {"a": 9.939}, "sites": [["Co", "4a", 0, 0, 0], ["Al", "4c", 0.25, 0.25, 0.25], ["Cr", "16e", 0.6282, 0.6282, 0.6282], ["S", "16e", 0.382, 0.382, 0.382], ["S", "16e", 0.8673, 0.8673, 0.8673]], "relaxed_in": "r²SCAN", "starting_structure": "a guess, made by putting other elements into another crystal's structure, and relaxing or resizing it with learned potentials"}, "values": {"electronic_permittivity": 9.41, "refractive_index": 3.07, "principal_refractive_indices": [3.068, 3.068, 3.068], "birefringence": 0.0, "reflectance_below_the_gap": 0.258, "electronic_polarisability_Å3_per_formula_unit": 43.2, "electronic_permittivity_tensor": [[9.41, 0, 0], [0, 9.41, 0], [0, 0, 9.41]], "born_charges_e": [{"site": "Co", "mean": -0.3}, {"site": "Al", "mean": 3.23}, {"site": "Cr", "mean": 2.35, "tensor": [[2.35, 0.41, 0.41], [0.41, 2.35, 0.41], [0.41, 0.41, 2.35]]}, {"site": "S1", "mean": -2.05, "tensor": [[-2.05, -0.25, -0.25], [-0.25, -2.05, -0.25], [-0.25, -0.25, -2.05]]}, {"site": "S2", "mean": -1.03, "tensor": [[-1.03, 0.48, 0.48], [0.48, -1.03, 0.48], [0.48, 0.48, -1.03]]}]}, "ground_state": {"method": "r²SCAN", "program": "dft", "energy_above_hull_meV_per_atom": 0, "magnetic_order": "antiferromagnetic"}, "notes_on_the_results": {"notes": ["Where the gap without exact exchange is narrow or closed, as it is here, HSE06's electronic permittivity can be far off.", "The remaining notes are on the crystal's structure and ground state.", "In its magnetic order, a distortion strains the crystal by up to 0.5% and shifts atoms by up to 0.06 Å, which is averaged out in the structure that is given."]}, "run_times": {"this_property": ["HSE06 single point (28 atoms, 25 k-points, spin-polarised): 77 s on 16 vCPUs (AMD EPYC).", "HSE06 DFPT permittivity and Born charges with their ground state (28 atoms, 25 k-points, further k-points of its own for the field's response, spin-polarised): 10 min on 32 vCPUs (AMD EPYC).", "Together these used 5.8 vCPU-hours."]}}